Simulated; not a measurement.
{"formula": "LiMgPd4Sn2", "space_group": "R-3m", "property": "electric field gradients and quadrupole couplings", "method": {"name": "r²SCAN", "program": "our DFT code", "known_error": "In our tests on 74 crystals, 83 quadrupole couplings of various elements lay typically 10% from the measured ones, and within 25% four times in five, though small ones can be far off."}, "notes": ["The gradients are for atoms at rest. Vzz is the tensor's principal value of largest size. A coupling is the size of eQVzz/h, for the isotope's tabulated quadrupole moment Q (Stone, IAEA, INDC(NDS)-0833, 2021). A site's number counts its element's sites in the structure's order.", "Spin–orbit coupling is left out, which can move the gradients at and beside Sn. In our tests it moved some heavy elements' by next to nothing, and Bi's in Bi₂Se₃ by over half."], "caution": "Some of these results are doubtful; see the notes after them.", "structure": {"cell": {"a": 4.507, "c": 22.114}, "sites": [["Li", "3a", 0, 0, 0], ["Mg", "3b", 0, 0, 0.5], ["Pd", "6c", 0, 0, 0.1259], ["Pd", "6c", 0, 0, 0.3761], ["Sn", "6c", 0, 0, 0.2527]], "relaxed_in": "r²SCAN", "starting_structure": "a calculated one from the Alexandria database"}, "values": {"sites": {"Li": {"Vzz_1e21_V_per_m2": 0.0}, "Mg": {"Vzz_1e21_V_per_m2": -0.04, "asymmetry": 0.0, "Vzz_axis": "along c (towards a neighbouring Pd)", "isotope": "25Mg", "quadrupole_coupling_size_MHz": 0.211, "highest_NQR_line_MHz": 0.063}, "Pd1": {"Vzz_1e21_V_per_m2": -0.43, "asymmetry": 0.0, "isotope": "105Pd", "quadrupole_coupling_size_MHz": 6.87, "highest_NQR_line_MHz": 2.06}, "Pd2": {"Vzz_1e21_V_per_m2": 0.47, "asymmetry": 0.0, "isotope": "105Pd", "quadrupole_coupling_size_MHz": 7.45, "highest_NQR_line_MHz": 2.24}, "Sn": {"Vzz_1e21_V_per_m2": 0.67, "asymmetry": 0.0}}}, "ground_state": {"method": "r²SCAN", "program": "our DFT code", "energy_above_hull_meV_per_atom": 0, "magnetic_order": "none"}, "notes_on_the_results": {"notes": ["At Li, Vzz is under 0.005 in size, and is counted as zero.", "The gradient at Pd1 and Pd2 is what is left of large parts that cancel. In our repeats of gradients over 0.3 × 10²¹ V/m² that passed our other checks, our DFT code's and VASP's sizes differed by over a quarter at 3 of 36 sites of Pd and 12 of 55 of Pt.", "At Pd1, Pd2 and Sn, a coarser mesh of k-points may change the gradient by up to a quarter, or by 0.04 × 10²¹ V/m² where it is small."]}, "run_times": {"this_property": ["Our DFT code, r²SCAN single point with electric field gradients (8 atoms, 2,916 k-points): 12 s on 16 vCPUs (Intel Xeon).", "Our DFT code, r²SCAN single point with electric field gradients (8 atoms, 1,372 k-points): 25 s on 4 vCPUs (Intel Xeon).", "Together these used 4.9 vCPU-minutes."]}}